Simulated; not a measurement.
{"formula": "Li2AgPuCl6", "space_group": "R3", "property": "Bader charges", "method": {"name": "r²SCAN+U (U = 1 eV on Pu), with Bader's analysis of the density", "program": "our DFT code", "known_error": "In our tests on over 100 crystals, our DFT code's and VASP's mean charges of an element differed by 0.01 e in the median, and by about 0.3 e at most, in perchlorates, where our DFT code's match a calculation with all the electrons."}, "notes": ["A Bader charge is not an oxidation state: in a salt it's usually smaller, and in an alloy it also counts how the atoms share the space.", "Our own script averages the atoms' charges, and gives any maximum of the density on a bond between two like atoms of a non-metal or metalloid to those atoms.", "The values leave out spin–orbit coupling.", "The remaining notes are on the crystal's structure and ground state.", "With spin–orbit coupling a gap in r²SCAN+U is usually too narrow, so it needn't be nearer the real one than the gap without.", "r²SCAN+U can choose the wrong magnetic order, or give one to a crystal that really has none."], "caution": "The crystal's structure or ground state is in some doubt; see the notes after the results.", "structure": {"cell": {"a": 6.682, "c": 18.083}, "sites": [["Li", "3a", 0, 0, 0], ["Li", "3a", 0, 0, 0.4919], ["Ag", "3a", 0, 0, 0.2065], ["Pu", "3a", 0, 0, 0.6934], ["Cl", "9b", 0.0078, 0.6328, 0.2599], ["Cl", "9b", 0.0111, 0.3711, 0.76]], "relaxed_in": "r²SCAN+U (U = 1 eV on Pu)", "starting_structure": "a calculated one from the Alexandria database"}, "values": {"mean_charges_e": {"Li": 0.92, "Ag": 0.65, "Pu": 2.07, "Cl": -0.76}, "mean_basin_volumes_Å3": {"Li": 3.8, "Ag": 20.6, "Pu": 20.8, "Cl": 30.6}}, "ground_state": {"method": "r²SCAN+U", "program": "our DFT code", "energy_above_hull_meV_per_atom": 34, "magnetic_order": "ferromagnetic", "kind_of_order_is_decided_in_this_method": false}, "notes_on_the_results": {"notes": ["The remaining notes are on the crystal's structure and ground state.", "The ground state's moments on plutonium are the spins alone, without the orbital moments that spin–orbit coupling brings. The real moments on plutonium, and their order, may be quite different, or they may vanish.", "The magnetic order is undecided, since the lowest states are too close to rank with confidence.", "An order of the f orbitals strains the crystal by up to 0.3% and shifts atoms by up to 0.04 Å, which is averaged out in the structure that is given."]}, "run_times": {"this_property": ["Our DFT code, r²SCAN+U single point with Bader charges (10 atoms, 216 k-points, spin-polarised): 2.8 min on 16 vCPUs (Intel Xeon)."]}}